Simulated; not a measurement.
{"property": "capture of carriers at a defect's level", "host": "silicon", "formula": "Si", "space_group": "Fd-3m", "defect": "O on a site of Si", "symbol": "O_Si", "level": "(+1/0)", "series": ["Capture at the levels of O_Si in silicon", "Capture at the (+1/0) level of O_Si in silicon, alone and with a neighbouring defect", "Capture at the (+1/0) level of defects on a site of Si in silicon", "Capture at the (+1/0) level of O on a group-IV site, in several hosts"], "method": "Every value is calculated by DFT, and not measured, in our plane-wave PAW DFT code. Each is under its method's name: the screened hybrid HSE06; DD-r²SCAN, which is r²SCAN with a share of 1/ε∞ = 0.089 of unscreened exact exchange; the middle-range hybrid HISS; or plain r²SCAN, whose gap is too narrow. The cell has 216 sites, on r²SCAN's lattice, with a shifted 2×2×2 k-mesh and smooth cutoffs centred on 510 eV (HSE06 and HISS) and 540 eV (DD-r²SCAN and r²SCAN). Each charge's start came from a search of many sites, shapes and spins in r²SCAN and HSE06. HSE06 relaxed those starts. To find two states that a downhill path joins, one charge's structure is then given the other charge and relaxed. Each method relaxed both states at those spins, and followed each along the line through the minima, with closed shells kept unpolarised. Lower electronic states were searched for at both minima's structures, and not at the other points. The points take a looser SCF tolerance than the default, which moved a test's energy by under 0.2 meV. Where the carrier leaves its orbital on the defect, the difference of the two curves is extended as a straight line. Levels have Kumagai and Oba's correction (Phys. Rev. B 89, 195205), and count from that method's own band edges. Cross-sections follow Alkauskas, Yan and Van de Walle (Phys. Rev. B 90, 075202), on each method's anharmonic curves. All take HSE06's electron–phonon coupling with the bands within 26 meV of the edge, uncorrected for the cell's charge, and a point charge's Sommerfeld factor at HSE06's harmonic mean mass. That analysis is by our own code. There is no spin–orbit coupling, dispersion term, vibrational entropy or narrowing of the gap by vibrations.", "lab_check": {"result": "This kind missed most of the marks that were set before it was compared with measurements. Only its levels passed. The figures are HSE06's, mostly for Si, Ge and GaN, and no gate oxide or silicon nitride was checked.", "levels": "Passed in HSE06 and DD-r²SCAN, and missed in the other two. 55 of 57 were found, and missed by 0.13 eV on average (10% of the gap), and by up to 0.67. DD-r²SCAN's missed by 0.13, HISS's by 0.18 and r²SCAN's by 0.28. Differences within a host missed by 0.14 eV, which is 90% of their mean size, though those over 0.2 eV had the right sign in 93% of pairs. The only three in oxides (Ga₂O₃ and ZnO) were all about 0.4 eV too shallow (34 to 71% of their depth). HSE06's gaps of GaN and AlN are 8% too narrow, and the other hybrids' 5 to 16% too wide. Oxides' gaps may be further off.", "relaxation_energies": "Missed. 20 were too large by 0.17 eV on average (53% of the measured mean), as an offset and not a factor, and the other hybrids' were larger still. In GaN about 0.07 eV of that comes from how the measured ones are defined. Changes within a host were good to 28%, and those over 0.1 eV had the right sign in 96% of pairs. Ten phonon energies were 37% too low, largely as they leave out the ions beyond the cell.", "light": "Missed. All 16 energies were too low, by 0.45 eV on average (17%; DD-r²SCAN's missed by 12% and HISS's by 11%) and by up to 1.3 in ZnO, though changes over 0.2 eV within a host all had the right sign. Ten widths in GaN were within 11% on average, but their order was unreliable.", "cross_sections": "Missed badly. 30 of 44 got a value. The 16 that release under three times their relaxation energy were off by a median factor of 10, and by up to 10⁵. The other 14 were off by a median factor of about 6,000, and by up to 10¹⁰ or more, nearly all too low, as were all 7 at attractive centres.", "barriers": "Missed. The cross-sections' own had a value for only 11, which missed by 0.02 eV on average, or as much as their size. Of the 16 classical barriers on the curves, 8 were under 0.1 eV, and the rest were 0.12 to 2.3 eV. So a high barrier or a small cross-section here doesn't show that the real capture is slow."}, "known_error": "A random sample, of 69 levels of 25 defects, was repeated in HSE06 in a cell about twice as large, at one k-point. In gaps over 2 eV the levels moved by 0.3% of the gap on average, the relaxation energies by 1.5% of their mean and the barriers by 5% of theirs. In narrower gaps those were 1.3%, 7% and 27%, the last mostly in a few cases. Cross-sections typically moved under twofold, but at worst by over 10⁵ (in Ge). By the later, fuller set of those repeats, about one in nine distances between the minima, and one in seven Huang–Rhys factors, moved by 10% or more. Searching 26 crossings in all coordinates changed their barriers by about 20% of their mean, and lowered 5 by over 0.1 eV. In a small cell, VASP's HSE06 repeated 172 sums of the two relaxation energies to 0.3% of their mean in the wider gaps, and to 0.5% in the narrower. In one more it ended in another electronic state, and was 55% higher. A barrier that rests on an extended curve is rough. Searching 47 defects again, with three times the random moves, found a state that was over 0.1 eV lower at 5 of their 154 stable charges (3%), all in oxides.", "definitions": "Q is the mass-weighted distance along the straight line from the higher charge's minimum (x = 0) to the lower's (x = 1). A charge's relaxation energy is its energy at the other's structure above its own minimum. Its phonon energy is from the cell's curvature along Q about that minimum, and its Huang–Rhys factor counts the phonons in its relaxation. A barrier on the curves is the least classical energy at which the two states meet, with the carrier at its band's edge. Tunnelling or a crossing off the line can make a real activation energy far lower, and a repulsive centre's field adds to it. Marcus's is (released − λ)²/4λ, for the mean relaxation energy λ, where the two are within twofold. A capture is inverted if it releases more than the final charge's relaxation energy. Light's energies are vertical ones, between the level and that band's edge. They're given where they lie in the gap and both charges keep the carrier on the defect, and don't show that it glows. A width is at half height, for a Gaussian. It takes one vibration along the line for all those in the cell, and so is narrower than they would give wherever soft and stiff ones both take part. A cross-section is for direct capture by many phonons alone, into one final structure, and is the coefficient over √(3kT/m), with the density-of-states mass. It leaves out capture through excited or hydrogen-like states, other vibrations, Auger capture and light, so a real one can be far larger. The carrier is taken to be in its band, though many oxides trap holes by themselves. A host's atom between the sites, with an empty site beside it, has sometimes just swung aside by about 1 Å, with its bonds whole. A small v is a vacancy.", "notes_with_values_in_HSE06_unless_they_name_another_method": ["Some of these results are doubtful; see the notes after them."], "band_gap_eV": {"HSE06": 1.14, "DD-r²SCAN": 1.15, "HISS": 1.42, "r²SCAN": 0.77}, "level_above_valence_band_eV": {"HSE06": 0.09, "DD-r²SCAN": 0.09, "HISS": 0.36, "r²SCAN": -0.1}, "distance_between_the_minima_u½Å": {"HSE06": 5.69, "DD-r²SCAN": 4.9, "HISS": 5.4, "r²SCAN": 4.49}, "longest_move_of_an_atom_Å": {"HSE06": 0.68, "DD-r²SCAN": 0.57, "HISS": 0.67, "r²SCAN": 0.48}, "states": [{"charge": 1, "net_spin_μB": 1, "structure_in_HSE06": "One O lies 0.84 Å from a 4-fold site of Si, with 2 Si at 1.70 Å.", "relaxation_is_a_rough_one_from_an_extended_curve_in": "HSE06, DD-r²SCAN, HISS and r²SCAN", "relaxation_energy_eV": {"HSE06": 0.66, "DD-r²SCAN": 0.51, "HISS": 0.79, "r²SCAN": 0.37}, "phonon_energy_meV": {"HSE06": 16, "DD-r²SCAN": 16, "HISS": 19, "r²SCAN": 16}, "Huang_Rhys_factor": {"HSE06": 40.0, "DD-r²SCAN": 31.0, "HISS": 43.0, "r²SCAN": 24.0}}, {"charge": 0, "net_spin_μB": 0, "structure_in_HSE06": "One O lies between the sites, with 2 Si at 1.69 Å. A 4-fold site of Si is empty, 1.08 Å from the O.", "relaxation_energy_eV": {"HSE06": 0.35, "DD-r²SCAN": 0.3, "HISS": 0.36, "r²SCAN": 0.24}, "phonon_energy_meV": {"HSE06": 13, "DD-r²SCAN": 12, "HISS": 13, "r²SCAN": 11}, "Huang_Rhys_factor": {"HSE06": 27.0, "DD-r²SCAN": 25.0, "HISS": 28.0, "r²SCAN": 22.0}}], "electron_capture": {"reaction": "O_Si(+1) + e⁻ → O_Si(0)", "centre": "attractive", "energy_released_eV": {"HSE06": 1.05, "DD-r²SCAN": 1.06, "HISS": 1.06, "r²SCAN": 0.87}, "barrier_on_the_curves_eV": {"HSE06": "not found, as the level stops moving", "DD-r²SCAN": "not found, as the level stops moving", "HISS": "not found, as the level stops moving", "r²SCAN": "not found, as the level stops moving"}, "Marcus's_barrier_eV": {"HSE06": 0.15, "DD-r²SCAN": 0.26, "r²SCAN": 0.26}, "emitted_light_eV": {"HSE06": 0.7, "DD-r²SCAN": 0.76, "HISS": 0.7, "r²SCAN": 0.63}, "its_width_at_0_K_eV": {"HSE06": 0.1, "DD-r²SCAN": 0.1, "HISS": 0.11, "r²SCAN": 0.09}, "no_cross_section": "The curves give none."}, "hole_capture": {"reaction": "O_Si(0) + h⁺ → O_Si(+1)", "centre": "neutral", "energy_released_eV": {"HSE06": 0.09, "DD-r²SCAN": 0.09, "HISS": 0.36, "r²SCAN": -0.1}, "barrier_on_the_curves_eV": {"HSE06": 0.11, "DD-r²SCAN": 0.08, "HISS": 0.05, "r²SCAN": 0.14}, "Marcus's_barrier_eV": {"HSE06": 0.09, "DD-r²SCAN": 0.06, "r²SCAN": 0.13}, "absorbed_light_that_frees_the_carrier_eV": {"HSE06": 0.44, "DD-r²SCAN": 0.39, "HISS": 0.72, "r²SCAN": 0.14}, "direct_multiphonon_cross_section_at_300_K_cm²": {"HSE06": 8.5e-17, "DD-r²SCAN": 2.4e-16, "HISS": 1.4e-15, "r²SCAN": 7.9e-18}, "its_range_among_the_hybrids_in_decades": 1.2, "in_HSE06": {"coupling_eV_per_u½Å": 0.011, "coupling_taken_at": "O_Si(+1)", "Sommerfeld_factor_at_300_K": 1.0, "coefficient_at_300_K_cm³_per_s": 1.3e-09, "cross_section_cm²": {"150 K": 2.6e-18, "450 K": 2.3e-16}, "its_activation_energy_near_300_K_eV": 0.08}}, "agreement_between_methods": {"the_level_lies": {"in the gap's lower half": "HSE06, DD-r²SCAN and HISS", "outside the gap": "r²SCAN"}, "the_electron's_capture_is": {"inverted": "HSE06, DD-r²SCAN, HISS and r²SCAN"}, "the_hole's_capture_is": {"not inverted": "HSE06, DD-r²SCAN, HISS and r²SCAN"}, "range_of_λ_among_the_hybrids_as_percent_of_its_mean": 34}, "atoms_in_HSE06": {"orbital_that_takes_the_carrier": "By Löwdin's projections at x = 0.5 and one k-point, which can make like atoms differ, it has 29% on Si3 (mostly p) and 22% on Si4 (mostly p), and 15% on the half of the atoms that is furthest from the defect.", "columns": "atom | place at x = 0, in Å from the defect's middle | move to x = 1, in Å | moments at x = 0 and 1, in μB", "nearest_atoms": ["O1 | 0.00 0.00 0.00 | -0.04 0.04 0.24 | 0.04 0.00", "Si1 | -1.16 -1.10 0.59 | -0.03 -0.01 0.10 | 0.02 0.00", "Si2 | 1.10 1.16 0.59 | 0.01 0.03 0.10 | 0.02 0.00", "Si3 | -1.52 1.52 -2.35 | 0.38 -0.38 0.04 | 0.41 0.00", "Si4 | 1.54 -1.54 -2.44 | -0.47 0.47 0.13 | 0.12 0.00", "Si5 | 2.70 -2.70 -0.79 | -0.20 0.20 -0.10 | 0.01 0.00", "Si6 | -2.77 2.77 -0.82 | 0.19 -0.19 -0.06 | 0.03 0.00", "Si7 | 4.05 -4.05 -2.21 | -0.11 0.11 0.03 | 0.01 0.00", "Si8 | -4.13 4.13 -2.21 | 0.11 -0.11 0.02 | 0.02 0.00", "Si9 | 5.41 -5.41 -0.83 | -0.06 0.06 -0.02 | 0.00 0.00", "Si10 | -5.49 5.49 -0.83 | 0.06 -0.06 -0.01 | 0.01 0.00"]}, "curves_in_HSE06": {"columns": "x | Q in u½Å | the cell's energy in eV above its own minimum, of O_Si(+1) | of O_Si(0). Brackets mark a point that the curve leaves out, as one charge's electrons are changing their state there or before it, and a dash one that wasn't obtained.", "points": ["-1.42 | -8.06 | 2.590 | (3.084)", "-1.04 | -5.92 | 1.393 | 1.924", "-0.71 | -4.02 | 0.620 | 1.185", "-0.38 | -2.19 | 0.172 | 0.705", "0.00 | 0.00 | 0.000 | 0.353", "0.17 | 0.95 | 0.028 | 0.251", "0.33 | 1.90 | 0.103 | 0.169", "0.50 | 2.84 | 0.216 | 0.104", "0.67 | 3.79 | (0.321) | 0.052", "0.83 | 4.74 | (0.314) | 0.015", "1.00 | 5.69 | (0.302) | 0.000", "1.44 | 8.19 | (0.531) | 0.234", "1.65 | 9.36 | (1.012) | 0.718", "1.80 | 10.26 | (1.791) | 1.498", "1.94 | 11.04 | (3.006) | 2.713"]}, "host_crystal": {"primitive_cell_Å": ["0.0000 2.7221 -2.7221", "-2.7221 -2.7221 0.0000", "0.0000 2.7221 2.7221"], "supercell_matrix": [[-3, -6, -3], [-3, 0, 3], [-3, 0, -3]], "nearest_image_Å": 16.3, "means_over_directions_in_HSE06": {"optical_permittivity": 11.22, "static_permittivity": 11.2}, "masses_of_one_band_and_valley_in_HSE06": {"electron": {"density_of_states": 0.32, "harmonic_mean": 0.26}, "hole": {"density_of_states": 0.57, "harmonic_mean": 0.22}}}, "notes_on_the_results": {"notes_with_values_in_HSE06_unless_they_name_another_method": ["In O_Si(0), O has left its site.", "At the other charge's structure O_Si(0) has a lower electronic state than the one whose values are given: by 0.17 eV in HSE06 (net spin 0 μB), 0.22 eV in DD-r²SCAN (net spin 0 μB), 0.31 eV in HISS (net spin 0 μB) and 0.13 eV in r²SCAN (net spin 0 μB).", "In HSE06, DD-r²SCAN, HISS and r²SCAN the level stops moving along the line before it reaches the conduction band. An excited state, which an extended curve may follow, or other motions could still take it there, so this doesn't show that electrons are captured slowly.", "In HSE06 and HISS an atom moves by over 0.6 Å, so one straight vibration describes the change only roughly.", "In r²SCAN the level lies outside the gap, so one of the two charges would give up its carrier to a band."]}, "run_times": ["HSE06 relaxation and search for lower electronic states in our DFT code, 3 runs (216 atoms): 43 to 122 s each on one H100.", "HSE06 in our DFT code: both charges' relaxations, the points of both curves, and the searches for lower electronic states (216 atoms): 783 s on one H100.", "HSE06 relaxation of the perfect supercell, and band edges in the primitive cell, in our DFT code (216 atoms): 22 s on one H200.", "HSE06 electron–phonon couplings with the band edges in our DFT code (216 atoms): 403 s on one H100.", "DD-r²SCAN in our DFT code: both charges' relaxations, the points of both curves, and the searches for lower electronic states (216 atoms): 1,177 s on one H100.", "DD-r²SCAN relaxation of the perfect supercell, and band edges in the primitive cell, in our DFT code (216 atoms): 25 s on one H200.", "HISS in our DFT code: both charges' relaxations, the points of both curves, and the searches for lower electronic states (216 atoms): 911 s on one H100.", "HISS relaxation of the perfect supercell, and band edges in the primitive cell, in our DFT code (216 atoms): 36 s on one H200.", "r²SCAN in our DFT code: both charges' relaxations, the points of both curves, and the searches for lower electronic states (216 atoms): 5,120 s on 32 vCPUs (AMD EPYC 9755).", "r²SCAN relaxation of the perfect supercell, and band edges in the primitive cell, in our DFT code (216 atoms): 52 s on 32 vCPUs (AMD EPYC)."]}